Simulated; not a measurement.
{"formula": "RbPaO3", "space_group": "Pm-3m", "property": "Bader charges", "method": {"name": "r²SCAN, with Bader's analysis of the density", "program": "our DFT code", "known_error": "In our tests on over 100 crystals, our DFT code's and VASP's mean charges of an element differed by 0.01 e in the median, and by about 0.3 e at most, in perchlorates, where our DFT code's match a calculation with all the electrons."}, "notes": ["A Bader charge is not an oxidation state: in a salt it's usually smaller, and in an alloy it also counts how the atoms share the space.", "Our own script averages the atoms' charges, and gives any maximum of the density on a bond between two like atoms of a non-metal or metalloid to those atoms.", "The values leave out spin–orbit coupling.", "The remaining notes are on the crystal's structure and ground state.", "Few compounds of Pa have been made, so a missing competing phase is likelier than usual.", "Where empty 5f levels set the gap, that in r²SCAN can be far narrower than a hybrid functional's, and we haven't tested it against measurement.", "With spin–orbit coupling a gap in r²SCAN is usually too narrow, so it needn't be nearer the real one than the gap without."], "values": {"mean_charges_e": {"Rb": 0.84, "Pa": 2.96, "O": -1.27}, "mean_basin_volumes_Å3": {"Rb": 22.7, "Pa": 15.7, "O": 15.2}}, "structure": {"cell": {"a": 4.382}, "sites": [["Rb", "1a", 0, 0, 0], ["Pa", "1b", 0.5, 0.5, 0.5], ["O", "3c", 0, 0.5, 0.5]], "relaxed_in": "r²SCAN", "starting_structure": "a calculated one from the Materials Project"}, "ground_state": {"method": "r²SCAN", "program": "our DFT code", "energy_above_hull_meV_per_atom": 0, "magnetic_order": "none"}, "run_times": {"this_property": ["Our DFT code, r²SCAN single point with Bader charges (5 atoms, 500 k-points): 7 s on 4 vCPUs (AMD EPYC)."]}}